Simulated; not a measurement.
{"material": "amorphous Hf₅₄Ti₄₆ oxide", "family": "amorphous high-κ oxides", "design": {"base": "Ti", "second": "Hf", "second_percent": 54, "third": null, "third_percent": 0, "fourth": null, "fourth_percent": 0, "nitrogen": 0}, "nominal_atomic_percent": {"Hf": 18.0, "O": 66.67, "Ti": 15.33}, "method": "One cell of this glass, which learned potentials quenched from the melt and DFT then relaxed. One cell's values scatter about the glass's. Springs kept the hot anions from pairing. So fast a quench leaves more disorder than a real glass has, and the composition may really crystallise or unmix. VASP then calculated the cells in r²SCAN+rVV10 at one k-point, without spin. A cell counts as relaxed if no force is over 0.15 eV/Å. A learned potential proposes how the ions follow a strain or a field, and directions in which it slides are pinned. That can leave one cell's modulus a fifth too high. The moduli are Voigt's averages, an upper bound. Neighbours are counted within 1.32 times the cation's usual distance to its three nearest anions, and their means are over the cations. The mean bond length averages each kind of bond's median. The formation energy is from the elements' crystals and molecules, whose runs had their own cutoff and k-meshes, with no correction. The electrons' responses are plain r²SCAN's. The spectrum is of independent electrons on a finer mesh, with the empty bands raised by HSE06's shift. Tauc's line is fitted where α is 30,000 to 200,000 per cm, and no gap is given where it ends well below the cells' lowest transitions. The index is at 633 nm, from ε∞ in a finite field, with that spectrum's dispersion.", "check_against_measurements": {"summary": "Against measurements on dense films and bulk glasses of oxides and oxynitrides, this method's mean error, and its root-mean-square error in a change, were: density 1% low and 5% (45 cases); Young's modulus 18% low and 21% (29 cases); index 1% high and 3% (34 cases); dielectric constant κ 3% low and 37% (76 cases); Tauc gap 13% low and 23% (31 cases, and 1 with no value). Over amorphous materials of all sorts, they were 1% high and 2% for 50 bond lengths, and 1% high and 13% for 53 coordination numbers. No formation energy or thermal conductivity was compared.", "properties": {"density": {"bar": "met", "least_change_taken_as_resolved": "12%"}, "Young's modulus": {"bar": "missed, with an error in a change of 21% (23% among films), against a bar of 11% and 64% for predicting no change", "least_change_taken_as_resolved": "26%"}, "refractive index": {"bar": "missed, with an error in a change of 4.1% among films, against a bar of 3.5% and 19% for predicting no change", "least_change_taken_as_resolved": "7%"}, "dielectric constant κ": {"bar": "missed, with an error in a change of 37% (45% among films), against a bar of 15% and 90% for predicting no change", "least_change_taken_as_resolved": "57%"}, "Tauc gap": {"bar": "missed, with an error in a change of 23%, against a bar of 9% and 39% for predicting no change", "least_change_taken_as_resolved": "26%"}, "mean bond length": {"bar": "missed, with an error in a change of 2.7% among films, against a bar of 2% and 22% for predicting no change", "least_change_taken_as_resolved": "4%"}, "mean coordination number": {"bar": "missed, with an error in a change of 13% (15% among films), against a bar of 10% and 69% for predicting no change", "least_change_taken_as_resolved": "17%"}}}, "atoms_in_the_cell": {"Hf": 18, "O": 66, "Ti": 15}, "density_g_per_cm3": 7.025, "youngs_modulus_gpa": 131.583, "mean_coordination": 5.909, "mean_bond_length_angstrom": 2.03, "formation_energy_ev_per_atom": -3.537, "bulk_modulus_gpa": 115.614, "shear_modulus_gpa": 50.21, "failures": [], "structure_from_the_learned_potential": {"cubic_cell_side_angstrom": 10.574, "positions_angstrom": {"Hf": [[8.888, 4.654, 10.2], [9.719, 6.753, 6.931], [6.159, 2.318, 9.897], [6.803, 8.456, 4.63], [2.211, 4.785, 5.36], [1.296, 7.732, 2.843], [5.451, 0.127, 2.413], [8.901, 10.178, 2.614], [6.737, 3.055, 4.848], [8.079, 2.542, 2.069], [8.742, 0.423, 9.46], [7.181, 7.974, 0.825], [6.628, 8.266, 7.892], [1.02, 2.937, 0.304], [3.427, 3.396, 8.289], [3.821, 8.008, 4.528], [5.357, 0.548, 7.144], [10.436, 2.284, 4.738]], "O": [[0.351, 9.569, 2.634], [2.517, 3.11, 1.605], [5.404, 7.426, 5.926], [9.767, 3.497, 1.227], [9.014, 10.041, 7.697], [0.224, 8.215, 6.01], [6.007, 5.024, 4.756], [3.267, 7.773, 2.401], [8.797, 6.535, 0.142], [2.848, 4.868, 9.589], [5.182, 4.055, 9.43], [2.352, 6.543, 4.415], [4.868, 9.315, 8.095], [4.313, 1.527, 3.435], [7.127, 1.097, 3.276], [0.682, 4.082, 4.253], [3.523, 3.767, 4.139], [10.167, 3.086, 6.585], [9.411, 5.729, 5.293], [6.249, 3.492, 2.887], [4.642, 1.843, 8.501], [3.49, 0.424, 6.219], [9.055, 8.622, 1.31], [2.531, 7.296, 8.59], [8.095, 1.734, 5.986], [4.118, 7.201, 10.392], [1.122, 5.487, 7.076], [2.762, 9.71, 9.992], [6.759, 9.84, 6.279], [3.308, 10.285, 1.983], [5.118, 9.573, 4.202], [6.964, 4.041, 6.695], [5.382, 9.241, 0.846], [1.188, 0.932, 0.955], [0.337, 4.604, 9.852], [6.281, 6.191, 0.829], [7.054, 9.135, 2.603], [4.443, 4.894, 1.716], [10.37, 9.703, 9.942], [8.173, 0.791, 0.858], [8.68, 3.402, 3.957], [8.641, 9.433, 4.513], [10.404, 1.573, 9.52], [4.009, 4.967, 6.819], [2.182, 2.164, 9.342], [5.274, 2.076, 5.776], [2.526, 2.953, 6.435], [5.584, 7.136, 3.464], [2.149, 9.303, 4.192], [10.521, 7.157, 8.822], [1.555, 10.101, 7.828], [7.554, 8.751, 9.601], [1.745, 1.502, 4.083], [9.781, 1.379, 3.001], [0.026, 6.277, 2.744], [10.548, 0.382, 5.64], [5.316, 1.715, 1.018], [6.083, 6.411, 8.241], [7.926, 5.792, 2.871], [6.771, 0.673, 8.774], [7.32, 3.617, 0.503], [8.902, 5.129, 8.138], [8.224, 2.679, 8.985], [1.22, 7.666, 0.762], [7.946, 7.575, 6.492], [2.929, 8.482, 6.348]], "Ti": [[4.706, 5.518, 0.004], [1.717, 0.309, 2.608], [1.423, 5.891, 8.815], [3.634, 8.675, 0.78], [4.073, 3.156, 2.462], [1.277, 0.334, 9.555], [5.682, 5.585, 6.597], [9.55, 5.169, 3.657], [3.036, 8.906, 8.173], [1.333, 9.563, 5.928], [10.221, 7.93, 10.536], [3.402, 1.845, 5.121], [6.141, 5.506, 2.829], [8.622, 3.446, 7.361], [8.707, 10.566, 6.068]]}}, "structure_relaxed_by_dft": {"cubic_cell_side_angstrom": 10.563, "positions_angstrom": {"Hf": [[8.864, 4.661, 10.194], [9.717, 6.742, 6.919], [6.141, 2.31, 9.875], [6.807, 8.442, 4.626], [2.204, 4.782, 5.345], [1.308, 7.73, 2.851], [5.455, 0.122, 2.419], [8.907, 10.166, 2.618], [6.737, 3.036, 4.837], [8.055, 2.535, 2.057], [8.723, 0.42, 9.459], [7.19, 7.959, 0.835], [6.617, 8.253, 7.879], [0.989, 2.93, 0.318], [3.411, 3.383, 8.272], [3.83, 8.007, 4.531], [5.342, 0.537, 7.14], [10.411, 2.276, 4.735]], "O": [[0.355, 9.566, 2.648], [2.521, 3.108, 1.588], [5.411, 7.418, 5.922], [9.739, 3.514, 1.241], [9.014, 10.039, 7.693], [0.232, 8.199, 5.988], [5.997, 5.013, 4.745], [3.277, 7.766, 2.402], [8.786, 6.542, 0.148], [2.84, 4.865, 9.561], [5.167, 4.041, 9.396], [2.358, 6.541, 4.413], [4.861, 9.295, 8.092], [4.306, 1.522, 3.428], [7.117, 1.102, 3.295], [0.673, 4.073, 4.249], [3.517, 3.764, 4.122], [10.16, 3.081, 6.589], [9.376, 5.685, 5.301], [6.245, 3.49, 2.879], [4.614, 1.822, 8.499], [3.481, 0.416, 6.203], [9.054, 8.625, 1.302], [2.51, 7.288, 8.584], [8.11, 1.731, 5.947], [4.112, 7.196, 10.385], [1.116, 5.48, 7.059], [2.75, 9.708, 9.982], [6.753, 9.828, 6.278], [3.318, 10.277, 1.977], [5.121, 9.57, 4.202], [6.958, 4.025, 6.683], [5.388, 9.219, 0.859], [1.205, 0.933, 0.962], [0.323, 4.598, 9.847], [6.288, 6.173, 0.805], [7.059, 9.126, 2.607], [4.454, 4.895, 1.702], [10.365, 9.706, 9.925], [8.151, 0.776, 0.867], [8.663, 3.394, 3.948], [8.637, 9.416, 4.513], [10.38, 1.585, 9.566], [3.996, 4.963, 6.797], [2.156, 2.168, 9.325], [5.274, 2.068, 5.78], [2.522, 2.949, 6.418], [5.58, 7.137, 3.451], [2.158, 9.294, 4.186], [10.497, 7.149, 8.805], [1.558, 10.1, 7.818], [7.543, 8.745, 9.593], [1.743, 1.51, 4.08], [9.766, 1.387, 2.989], [0.023, 6.286, 2.776], [10.541, 0.377, 5.621], [5.324, 1.717, 1.027], [6.08, 6.396, 8.235], [7.914, 5.806, 2.862], [6.757, 0.667, 8.751], [7.301, 3.612, 0.485], [8.882, 5.127, 8.142], [8.206, 2.645, 8.971], [1.21, 7.671, 0.774], [7.95, 7.577, 6.484], [2.932, 8.472, 6.347]], "Ti": [[4.721, 5.518, 10.547], [1.724, 0.315, 2.615], [1.415, 5.871, 8.809], [3.634, 8.673, 0.79], [4.076, 3.153, 2.449], [1.288, 0.348, 9.54], [5.67, 5.575, 6.58], [9.533, 5.159, 3.649], [3.032, 8.888, 8.174], [1.342, 9.557, 5.919], [10.211, 7.936, 10.513], [3.407, 1.843, 5.114], [6.125, 5.503, 2.828], [8.616, 3.447, 7.365], [8.7, 10.55, 6.059]]}}, "run_times": ["melt and quench on the learned potential PET-MAD-S 1.6, 4 runs (99 atoms): 3,570 to 4,562 s each on 4 vCPUs (Intel Xeon).", "r²SCAN+rVV10 relaxation in VASP, 6 runs (99 to 102 atoms): 502 to 2,725 s each on 16 vCPUs (AMD EPYC, Intel Xeon).", "r²SCAN response to a field in VASP, 4 runs (99 to 102 atoms): 987 to 1,456 s each on 16 vCPUs (AMD EPYC, Intel Xeon).", "r²SCAN+rVV10 force constants in VASP, 4 runs (99 to 102 atoms): 640 to 783 s each on 16 vCPUs (AMD EPYC, Intel Xeon).", "r²SCAN+rVV10 elastic constants in VASP, 6 runs (99 to 102 atoms): 1,094 to 4,251 s each on 16 vCPUs (AMD EPYC, Intel Xeon).", "HSE06 levels in VASP, 4 runs (99 to 102 atoms): 226 to 392 s each on 16 vCPUs (AMD EPYC, Intel Xeon).", "r²SCAN optical spectrum in VASP, 4 runs (99 to 102 atoms): 755 to 1,059 s each on 16 vCPUs (AMD EPYC, Intel Xeon).", "melt and quench on the learned potential PET-MAD-S 1.6 (with VASP's single points, to correct its pressure), 2 runs (102 atoms): 7,963 to 8,216 s each on 4 vCPUs (AMD EPYC)."]}